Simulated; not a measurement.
{"film": "amorphous In–Ga oxide (In:Ga = 2:1)", "defect": "one added H", "method": "Plane-wave PAW DFT in VASP 6.6.1, with the potentials In_d, Ga_d_GW, Zn, O and H, at 450 eV, in a periodic amorphous cell of about 72 metal atoms, made self-consistent at the one k-point (¼, ¼, ¼). Each run begins with a rough one in PBEsol, which in a charged cell gives a BRMIX warning, as it starts from neutral atoms. Every run is a single point at a structure that r²SCAN relaxed in our DFT code, in a cell that a learned potential had quenched. A defect's structure is a minimum from a search about one site. It needn't be the lowest there, nor its charge the stable one. The cell has one defect for about 100 O, and a uniform background cancels any charge. Its O are matched to the perfect film's by the least movement, which also names any vacant site, and a distance from the defect is from the nearest of that site and its H. r²SCAN and LAK are meta-GGAs, and HSE06 is a screened hybrid. A quadrupole coupling, as NMR sees it, is C_Q = eQV_zz/h, where V_zz is the largest principal value in size of the electric field gradient at the nucleus, with the atoms at rest and no spin. η is that tensor's asymmetry, from 0 to 1, and near 1 the sign of C_Q means little. Q is 2.85783 for ²H, −25.58 for ¹⁷O, 772 for ¹¹⁵In, 107 for ⁷¹Ga and 122 for ⁶⁷Zn, in mb (Pyykkö, Mol. Phys. 116, 1328, 2018), the last good to 8%. The cores are frozen, so their polarisation is left out. The atoms described are any H, any hydroxyl's O, the nearest metal to any H on metal and, where electrons are trapped, the nearby metal or pair of metals whose spheres gain most s electrons in r²SCAN. Beside an H, those must also match the metals that hold the electrons in our DFT code. If that leaves no O or no metal, the most changed one is added, which is that within 4 Å whose 1s level the defect moves most, up or down. In, Ga and Zn count as bonded to O within 2.65, 2.35 and 2.5 Å, and to H within 2.45, 2.2 and 2.25, and H to O within 1.3.", "film's_making": "The film is modelled by 8 cubic, periodic and stoichiometric cells of 180 atoms, with no surface and no hydrogen of their own. A learned potential cooled each from a melt, at 10 K/ps from 1,900 to 700 K, at no pressure. r²SCAN relaxed the cells to zero pressure, though a cube keeps a shear stress of about 1 GPa, and aged them: it put a vacancy (neutral, and +2) or a proton at each O, or a hydride beside each metal atom, relaxed, undid that and relaxed again, and kept any form that was over 0.04 eV lower with no O–O or metal–metal bond. A wider search can still find lower ones. A sputtered or ALD film isn't made so, and its structure may differ.", "known_errors": "Against PySCF's r²SCAN with all electrons in 11 small molecules, the gradients at In, Ga and Zn were on average 10 to 12% too small with the usual potentials, and 2 to 4% with semicore ones, which free the next s and p shells. With either they were about 4% too small at O, and 3% too large at H. In four cells of amorphous InGaZnO₄, semicore potentials raised In's by 10%, Ga's by 9% and Zn's by 4%. No value here is corrected for that. In five defects' cells with the usual potentials, a cutoff of 600 eV or four k-points moved an element's in r²SCAN by under 1% on average. No larger cell was tried, and no second code has repeated a film.", "lab_check": "Against seven measured couplings of Zn, Ga and O in crystalline oxides and hydroxides, r²SCAN's median miss was 20%, which misses our bar of 15%, LAK's 20% and HSE06's 18%. r²SCAN's were 20 to 26% too small at three Ga, 43% at the one Zn, and up to 17% too large at three O. With semicore potentials, which we tried afterwards, its median miss was 18%. We found none at In or H, or in a film.", "series": "Quadrupole couplings: added H atoms in amorphous In–Ga oxide (In:Ga = 2:1)", "cell": {"name": "cell 2, site 110", "atoms_with_no_defect": "In48 Ga24 O108", "side_Å": 13.15, "film's_density_g/cm³": 6.44}, "charge": "+1", "hydrogen_is": "a hydroxyl", "atoms_within_4_Å_of_the_defect_or_described_below,_by_their_numbers_in_this_cell,_xyz_in_Å": "H 180: 0.00 0.00 0.00; O 172: 0.83 0.44 0.31; O 110: -1.67 -0.29 -0.78; O 115: 1.35 -1.53 -1.26; O 136: -0.33 -2.17 1.06; In 25: 0.05 1.84 1.68; In 7: 1.86 0.51 -1.69; Ga 67: -1.58 1.32 -1.62; In 29: 1.98 -1.48 0.90; O 144: -0.02 0.75 -2.56; In 26: -0.59 -1.55 -2.19; O 86: -1.74 0.80 1.98; In 36: -2.33 -1.23 0.96; O 102: -2.02 2.44 -0.21; O 138: 1.04 3.43 0.71; O 127: -1.57 -3.06 -1.22; O 164: 3.08 -0.10 2.16; O 119: 0.09 -0.62 3.75; Ga 65: -3.21 1.76 1.20; O 82: 3.81 0.28 -0.79; Ga 56: -0.56 -3.87 0.23", "nuclei": [{"nucleus": "²H of atom 180", "is": "a hydroxyl's H", "neighbours_(and_how_many_O_each_metal_has)": "nearest O at 0.989 and 1.87 Å; its O has In at 2.11 Å (5 O), In at 2.25 Å (5 O), In at 2.31 Å (6 O)", "C_Q_MHz": {"r²SCAN": 0.22, "LAK": 0.219, "HSE06": 0.222}, "η": {"r²SCAN": 0.06, "LAK": 0.07, "HSE06": 0.06}}, {"nucleus": "¹⁷O of atom 172", "is": "a hydroxyl's O", "neighbours_(and_how_many_O_each_metal_has)": "In at 2.11 Å (5 O), In at 2.25 Å (5 O), In at 2.31 Å (6 O); H at 0.989 Å", "from_the_defect_Å": 0.99, "in_the_perfect_film": "In at 2.02 Å (6 O), In at 2.07 Å (5 O), In at 2.14 Å (6 O)", "moved_from_there_Å": 0.28, "in_the_perfect_film_in_r²SCAN": {"C_Q_MHz": 6.22, "η": 0.2}, "C_Q_MHz": {"r²SCAN": -4.39, "LAK": -4.81, "HSE06": -4.31}, "η": {"r²SCAN": 0.51, "LAK": 0.4, "HSE06": 0.56}}, {"nucleus": "¹¹⁵In of atom 7", "is": "the most changed metal within 4 Å", "neighbours": "O at 2.05, 2.08, 2.15, 2.17 and 2.25 Å; nearest metal Ga at 3.01 Å", "from_the_defect_Å": 2.56, "in_the_perfect_film": "O at 2.06, 2.07, 2.13, 2.16 and 2.26 Å; nearest metal Ga at 3.07 Å", "moved_from_there_Å": 0.15, "in_the_perfect_film_in_r²SCAN": {"C_Q_MHz": 290, "η": 0.99}, "C_Q_MHz": {"r²SCAN": 362, "LAK": 356, "HSE06": 380}, "η": {"r²SCAN": 0.39, "LAK": 0.38, "HSE06": 0.4}}], "other_atoms_within_4_Å": {"columns": "the atom (and its neighbours), its distance from the defect in Å, C_Q in MHz in the perfect film in r²SCAN, the same here in r²SCAN, LAK and HSE06, and η here in r²SCAN", "rows": ["O 110 (In2Ga) 1.87 -3.86 -3.80 -3.61 -3.95 0.78", "O 115 (In4) 2.40 2.60 2.65 2.49 2.78 0.39", "O 136 (In3Ga) 2.44 1.62 1.65 1.65 1.60 0.84", "In 25 (5 O, was 6 O) 2.49 257 217 214 225 0.59", "Ga 67 (4 O) 2.62 30.5 37.4 37.4 38.5 0.26", "In 29 (6 O) 2.63 -177 -133 -131 -140 0.59", "O 144 (In3Ga) 2.67 3.38 3.64 3.47 3.72 0.36", "In 26 (6 O) 2.75 109 -54 -53 -57 0.84", "O 86 (In3Ga) 2.76 1.36 2.04 1.89 2.17 0.60", "In 36 (6 O) 2.80 132 183 182 191 0.72", "O 102 (InGa2, was In2Ga2) 3.18 -3.17 -3.28 -3.18 -3.33 0.93", "O 138 (In2Ga2) 3.65 2.56 2.62 2.44 2.73 0.68", "O 127 (InGa2) 3.65 4.71 4.91 4.66 5.09 0.18", "O 164 (In2Ga) 3.77 6.07 6.45 6.00 6.69 0.28", "O 119 (In3) 3.80 2.32 -1.82 -1.69 -1.92 0.96", "Ga 65 (5 O) 3.85 7.0 -8.0 -7.9 -8.1 0.54", "O 82 (In2Ga2) 3.90 1.77 2.00 1.91 2.06 0.14", "Ga 56 (5 O) 3.92 9.7 10.0 10.0 10.4 0.68"]}, "run_times": ["r²SCAN ground state, with core levels and field gradients, in VASP, 2 runs (180 to 181 atoms): 810 to 943 s each on 16 vCPUs (AMD EPYC, Intel Xeon).", "LAK ground state, with core levels and field gradients, in VASP (181 atoms): 1,012 s on 16 vCPUs (Intel Xeon).", "HSE06 ground state, with core levels and field gradients, in VASP (181 atoms): 3,018 s on 16 vCPUs (Intel Xeon)."]}